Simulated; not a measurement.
{"series": "Single impacts of an atom at 5 eV on Si(100)-(2×1), with one Cl on each dimer atom, along the normal, aimed at a point 0.1 Å from the highest Si atom", "what_changes": "the projectile", "about": "These values are gathered from the members' own records, and the series may have further members that aren't given here. A pair of members is compared in the methods that have both. The methods disagree on it if two put it in opposite orders, each by more than any stated margin, and it's otherwise too close to tell if one is within that margin. Signs are counted likewise. A percentage is null where the mean size is within the margin. Agreement between methods doesn't show that they're right.", "quantities": [{"quantity": "the share of its energy that the projectile takes away, in %", "methods_and_checks": ["Each value is from one trajectory of a neutral atom into a slab at rest, by Born–Oppenheimer dynamics in VASP in the functional that is named. It hasn't been checked against measurements. The periodic cells are small, which can change what leaves and the damage. Such cells were tested against much larger ones with Ar, on a learned potential. Where either cell lost an atom off its top, both lost as many in about 70%. The counts of broken bonds differed by 28% of their mean. Bonds are judged by distance."], "members": [{"member": "H", "note": "Nothing else leaves within 202 fs. No bond is left broken or new. Its own record lists a doubt."}, {"member": "F", "note": "In r²SCAN: The F is reflected, but lacks 0.37 eV along the normal to get away, and so would fall back and probably bond, which wasn't followed. Nothing else leaves within 672 fs. No bond is left broken or new. Its own record lists a doubt.", "r²SCAN": 0.0}, {"member": "Cl", "note": "In r²SCAN: The Cl stays, and once relaxed lies 2.2 Å above the host's top, bonded to 1 Si (2.08 Å). Nothing leaves within 345 fs. Once relaxed, atoms of the slab that have moved by over 1 Å: 1 Cl (it began 1.9 Å above the host's top). The furthest move is 1.09 Å. Bonds between its remaining atoms that are broken: 1 Si–Si. New ones: none.", "r²SCAN": 0.0}]}, {"quantity": "the projectile's greatest depth beneath the host's highest atom, in Å", "methods_and_checks": ["Each value is from one trajectory of a neutral atom into a slab at rest, by Born–Oppenheimer dynamics in VASP in the functional that is named. It hasn't been checked against measurements."], "members": [{"member": "H", "note": "Its own record lists a doubt.", "r²SCAN": 0.44}, {"member": "F", "note": "Its own record lists a doubt.", "r²SCAN": -2.55}, {"member": "Cl", "r²SCAN": -1.48}]}, {"quantity": "the greatest kinetic energy of any of the slab's atoms, in eV", "methods_and_checks": ["Each value is from one trajectory of a neutral atom into a slab at rest, by Born–Oppenheimer dynamics in VASP in the functional that is named. It hasn't been checked against measurements."], "members": [{"member": "H", "note": "Its own record lists a doubt.", "r²SCAN": 0.43}, {"member": "F", "note": "Its own record lists a doubt.", "r²SCAN": 2.66}, {"member": "Cl", "r²SCAN": 3.24}]}, {"quantity": "the potential energy at the step with the greatest force on the projectile, in eV", "methods_and_checks": ["Single points in VASP on structures from one r²SCAN trajectory for each member, counted from the slab at rest and the projectile far away. All the methods share those structures, and what an impact leaves is partly chance, so their agreement doesn't make a jump between members a trend. No such energy has been checked against a measurement."], "members": [{"member": "H", "note": "Its own record lists a doubt.", "r²SCAN": 3.98, "r²SCAN+rVV10": 3.91, "PBEsol": 3.56, "RPBE": 4.09}, {"member": "F", "note": "Its own record lists a doubt.", "r²SCAN": 2.3, "r²SCAN+rVV10": 2.23, "PBEsol": 1.5, "RPBE": 2.36}, {"member": "Cl", "r²SCAN": 2.29, "r²SCAN+rVV10": 2.18, "PBEsol": 1.65, "RPBE": 2.4}], "agreement": {"margin": 0.2, "all methods": {"on_each_member's_sign": {"agree": 3, "disagree": 0}, "on_each_pair's_order": {"agree": 2, "disagree": 0, "too_close_to_tell": 1}}, "r²SCAN+rVV10 against r²SCAN": {"on_each_member's_sign": {"agree": 3, "disagree": 0}, "on_each_pair's_order": {"agree": 2, "disagree": 0, "too_close_to_tell": 1}, "mean_difference": -0.0833, "mean_absolute_difference_as_percent_of_the_mean_size": 2.9, "mean_absolute_difference_in_changes_between_members_as_percent_of_their_mean_size": 2.4}, "PBEsol against r²SCAN": {"on_each_member's_sign": {"agree": 3, "disagree": 0}, "on_each_pair's_order": {"agree": 2, "disagree": 0, "too_close_to_tell": 1}, "mean_difference": -0.62, "mean_absolute_difference_as_percent_of_the_mean_size": 21.7, "mean_absolute_difference_in_changes_between_members_as_percent_of_their_mean_size": 22.5}, "RPBE against r²SCAN": {"on_each_member's_sign": {"agree": 3, "disagree": 0}, "on_each_pair's_order": {"agree": 2, "disagree": 0, "too_close_to_tell": 1}, "mean_difference": 0.0933, "mean_absolute_difference_as_percent_of_the_mean_size": 3.3, "mean_absolute_difference_in_changes_between_members_as_percent_of_their_mean_size": 3.0}}}]}